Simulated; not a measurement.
{"formula": "Ag12Te6Se", "space_group": "R-3", "property": "orbital make-up of the electronic states", "method": {"name": "r²SCAN, with Löwdin's projections of the states", "program": "our DFT code", "known_error": "In our tests on 61 crystals, our DFT code and VASP agreed within 0.05 eV on a centre and 1 point on a share nine times in ten, but another choice of orbitals often changes a share by 10 to 60% of itself, and typically moves a centre by 0.1 eV, or by 0.3 for an early metal's d and 0.7 for a metal's p."}, "notes": ["Our DFT code projects the states on free atoms' orbitals, made orthogonal by Löwdin's method, and our own script averages over energy, so counts and shares are approximate.", "A shell's centre is the mean energy of the middle 80% of its filled states, over all its element's atoms, and its marks are the means around their 10% and 90% points. Its count includes its share of the bonds, so a formally empty shell has one too.", "Energies are from the Fermi level, and states are counted down to −12 eV, or −17 for Te 5s, Te 5p and Se 4p. A shell may have gaps between its marks, so its centre is a mean and needn't be a level. Weight in a distant band can pull a mark far out, and the centre too.", "Densities of states are of both spins, and are converged to about 5%, except beside narrow peaks and in dips. Those at the Fermi level are averaged over about 0.1 eV, so beside a steep edge they take in its tail.", "The rest of the states lies in shells that aren't named, such as most elements' outer s, or in no orbital, as between the atoms. Most metals' empty p shells aren't projected on, so their neighbours' counts and shares take in part of that weight.", "These states are calculated without spin–orbit coupling, which would split Se 4p and Te 5p."], "caution": "The crystal's structure or ground state is in some doubt; see the notes after the results.", "values": {"filled_shells": {"Ag 4d": {"electrons_per_atom": 9.9, "centre_eV": -4.23, "lower_mark_eV": -5.3, "upper_mark_eV": -2.9}, "Te 5s": {"electrons_per_atom": 1.9, "centre_eV": -11.3, "lower_mark_eV": -11.7, "upper_mark_eV": -6.8}, "Te 5p": {"electrons_per_atom": 4.6, "centre_eV": -2.73, "lower_mark_eV": -5.5, "upper_mark_eV": -0.4}, "Se 4p": {"electrons_per_atom": 4.9, "centre_eV": -2.73, "lower_mark_eV": -5.6, "upper_mark_eV": -0.3}}, "states_at_the_fermi_level_per_eV_per_atom": 0.46, "mean_states_per_eV_per_atom_in_ranges_from_the_fermi_level": {"−1.5 to 0 eV": 0.58, "−0.3 to 0 eV": 0.58, "0 to 0.3 eV": 0.35, "0 to 1.5 eV": 0.09}, "shares_at_the_fermi_level_percent": {"Te 5p": 64, "Ag 4d": 20, "Se 4p": 11, "the rest": 5}, "states_at_the_fermi_level_per_eV_per_atom_of_its_element": {"Ag 4d": 0.14, "Te 5s": 0.006, "Te 5p": 0.93, "Se 4p": 0.96}}, "structure": {"cell": {"a": 11.915, "c": 10.96}, "sites": [["Ag", "18f", 0.0357, 0.2252, 0.0896], ["Ag", "18f", 0.0776, 0.2524, 0.4345], ["Te", "18f", 0.0651, 0.227, 0.6952], ["Se", "3a", 0, 0, 0]], "relaxed_in": "r²SCAN", "starting_structure": "a calculated one from the Alexandria database"}, "ground_state": {"method": "r²SCAN", "program": "our DFT code", "energy_above_hull_meV_per_atom": 46, "magnetic_order": "none"}, "notes_on_the_results": {"notes": ["Within 1.5 eV of the Fermi level the density of states, per eV and atom and averaged over about 0.1 eV, is highest (0.64) at −1.20 eV. Unaveraged, it is under 0.002, as in a gap or a very light band, from about +0.33 to +0.73 eV.", "The remaining notes are on the crystal's structure and ground state.", "Started from a learned potential's guess instead, DFT relaxes the crystal into another form, with space group R-3 and 23.60 Å³ per atom, which is 4 meV per atom lower."]}, "run_times": {"this_property": ["Our DFT code, r²SCAN single point with density of states (19 atoms, 5×5×5 k-mesh, 9×9×9 k-mesh for the density of states): 1.8 min on 16 vCPUs (Intel Xeon)."]}}